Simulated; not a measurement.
{"material": "amorphous La₁O₀.₉₁N₀.₃₉ on 4H-SiC", "family": "amorphous insulators on GaN and silicon carbide", "design": {"channel": "4H-SiC", "host": "La", "guest": null, "share": 0.3, "nitrogen": 0.3}, "what": "one cell of amorphous La₁O₀.₉₁N₀.₃₉", "formula": "La40N16O36", "method": "Quenched from the melt with the learned potential PET-MAD, which also gave the vibrations, and relaxed with its cell in r²SCAN (our DFT code). The gap with vibrations is from one snapshot, so its difference from the gap at rest is noisy. A gap is at Γ. It passes over one filled level for every 20 anions, and up to as many empty ones that are spread over fewer than ten atoms. The optical permittivity is from r²SCAN in VASP.", "check_against_measurements": {"summary": "Barriers for holes were compared with 18 photoemission values from three groups, mostly of simple oxides on GaN. A change of insulator within one group's values was 0.63 eV off, against 1.03 eV for predicting no change, but among the metal oxides alone it was hardly better than predicting no change. Barriers for electrons failed the same check (1.6 eV off, no better than no change), and oxynitrides, the interface's own dipole and the other properties are unchecked.", "properties": {"barrier for holes": {"bar": "missed, with an error in a change of 0.63 eV, where 0.5 was allowed and predicting no change gives 1.03", "least_change_taken_as_resolved": "0.65 eV"}}, "failed": {"barrier for electrons": "an error in a change of 1.63 eV, against a bar of 0.50 and 1.60 for predicting no change"}}, "known_limit": "Against 12 measured cases on GaN and SiC, ten of this method's conduction edges were within about 0.8 eV, as often high as low. MgO's was about 3 eV too low, and that of an oxide of Al and Ti 1.5 eV too high. So a change in the barrier for electrons between insulators was no better than predicting none.", "caveats": ["By our own rule, a cell is partly crystallised if its cations' strongest Bragg peak is over half a perfect crystal's. Glassy ones have 0.15 to 0.4 of it, and some lie between.", "The hybrid's gaps of these glasses can miss those of real films by about 2 eV either way. Silica's is 9.9 eV against a measured 8.9 (Afanas'ev and Stesmans, 2000), and MgO's barriers on GaN are 2.3 eV for holes and 0.1 for electrons, against a measured 1.2 and 2.8 (Supardan and colleagues, 2019)."], "quench_ps": 14.1, "partly_crystallised": false, "density_g_cm3": 5.769, "optical_permittivity_zz": 5.119, "gap_ev": {"r2scan": 1.906, "hse06": 2.563, "dielectric_dependent_pbe0": 2.924, "dielectric_dependent_pbe0_with_vibrations": 2.735}, "cations": {"La": {"anions_around": 5.45, "median_bond_angstrom": 2.448}}, "largest_force_left_ev_angstrom": 0.048, "structure_from_learned_potential": {"lattice_angstrom": [[12.223, 0.0, 0.0], [0.0, 12.223, 0.0], [0.0, 0.0, 12.223]], "sites_fractional": [["O", 0.3446, 0.1711, 0.6578], ["La", 0.1104, 0.8601, 0.5354], ["La", 0.3747, 0.8648, 0.4986], ["La", 0.0166, 0.2273, 0.9496], ["O", 0.8699, 0.5575, 0.091], ["La", 0.9519, 0.7006, 0.195], ["La", 0.1744, 0.6096, 0.0245], ["La", 0.6346, 0.8188, 0.3865], ["N", 0.6811, 0.0137, 0.282], ["La", 0.677, 0.7316, 0.8665], ["O", 0.5327, 0.4883, 0.232], ["N", 0.2874, 0.7871, 0.9233], ["O", 0.0699, 0.6848, 0.6053], ["La", 0.5332, 0.3623, 0.0824], ["La", 0.1561, 0.5565, 0.4519], ["O", 0.5103, 0.4557, 0.6394], ["O", 0.9236, 0.888, 0.5577], ["O", 0.2992, 0.6661, 0.1699], ["N", 0.0863, 0.7682, 0.0835], ["La", 0.9644, 0.2388, 0.4658], ["La", 0.1371, 0.091, 0.2928], ["O", 0.7739, 0.4624, 0.2933], ["O", 0.9123, 0.0808, 0.8925], ["La", 0.658, 0.8903, 0.1339], ["O", 0.0785, 0.9381, 0.7489], ["N", 0.9384, 0.0927, 0.3299], ["O", 0.5284, 0.9722, 0.4619], ["La", 0.4124, 0.6199, 0.3211], ["O", 0.3703, 0.5261, 0.9642], ["O", 0.0058, 0.5567, 0.3208], ["La", 0.4163, 0.8721, 0.818], ["O", 0.2877, 0.8377, 0.6601], ["O", 0.2288, 0.963, 0.4092], ["N", 0.5148, 0.697, 0.7755], ["O", 0.39, 0.3496, 0.7942], ["La", 0.4911, 0.1945, 0.7737], ["La", 0.7525, 0.1924, 0.9108], ["N", 0.1321, 0.4104, 0.0855], ["O", 0.1281, 0.2911, 0.7958], ["O", 0.6247, 0.5842, 0.9964], ["La", 0.1232, 0.9084, 0.9523], ["La", 0.7809, 0.1759, 0.2395], ["N", 0.6273, 0.3434, 0.9051], ["N", 0.0962, 0.2911, 0.3223], ["La", 0.3569, 0.3623, 0.5834], ["La", 0.1821, 0.1159, 0.7283], ["La", 0.6544, 0.1132, 0.5219], ["O", 0.7558, 0.5711, 0.7598], ["O", 0.6983, 0.4769, 0.5187], ["La", 0.2023, 0.8214, 0.2401], ["La", 0.255, 0.37, 0.9234], ["La", 0.8492, 0.5489, 0.4372], ["O", 0.313, 0.1646, 0.243], ["La", 0.9103, 0.0088, 0.7173], ["La", 0.3279, 0.0938, 0.0433], ["La", 0.4393, 0.6985, 0.0369], ["O", 0.924, 0.4196, 0.5622], ["N", 0.7827, 0.7796, 0.2365], ["La", 0.7979, 0.4618, 0.9413], ["O", 0.4444, 0.0591, 0.8868], ["La", 0.6877, 0.6015, 0.1798], ["La", 0.5915, 0.6234, 0.6005], ["La", 0.4828, 0.1105, 0.3177], ["La", 0.8813, 0.7209, 0.6565], ["La", 0.6134, 0.3746, 0.381], ["La", 0.8737, 0.9233, 0.3682], ["La", 0.7536, 0.3698, 0.6707], ["O", 0.5901, 0.2475, 0.2226], ["N", 0.1819, 0.1071, 0.9301], ["O", 0.035, 0.8296, 0.3399], ["La", 0.2381, 0.6552, 0.7264], ["O", 0.1301, 0.5557, 0.8439], ["N", 0.5444, 0.7521, 0.2107], ["La", 0.2569, 0.3498, 0.2342], ["N", 0.5211, 0.2242, 0.4636], ["N", 0.2155, 0.4889, 0.6228], ["O", 0.3156, 0.4601, 0.392], ["O", 0.6863, 0.1767, 0.7053], ["La", 0.9699, 0.4019, 0.1935], ["O", 0.0209, 0.1341, 0.6122], ["N", 0.879, 0.3367, 0.8185], ["O", 0.8141, 0.8394, 0.7735], ["O", 0.5594, 0.8428, 0.968], ["La", 0.5105, 0.4945, 0.832], ["O", 0.7563, 0.7096, 0.5125], ["O", 0.7649, 0.2437, 0.4322], ["La", 0.0447, 0.4339, 0.7172], ["O", 0.3677, 0.2847, 0.0537], ["O", 0.2506, 0.7213, 0.416], ["N", 0.4969, 0.7173, 0.4648], ["N", 0.8513, 0.2739, 0.0658], ["O", 0.1977, 0.9815, 0.1371]]}, "structure_after_r2scan": {"lattice_angstrom": [[12.346, 0.453, -0.381], [0.453, 12.116, -0.058], [-0.381, -0.058, 12.26]], "sites_fractional": [["O", 0.306, 0.2306, 0.6058], ["La", 0.0821, 0.9144, 0.5305], ["La", 0.3717, 0.8675, 0.5095], ["La", 0.0507, 0.229, 0.9527], ["O", 0.8586, 0.5418, 0.092], ["La", 0.9516, 0.6831, 0.1841], ["La", 0.1696, 0.6136, 0.0061], ["La", 0.6298, 0.8077, 0.3943], ["N", 0.6926, 0.9996, 0.2926], ["La", 0.6562, 0.7796, 0.8675], ["O", 0.5414, 0.4825, 0.2447], ["N", 0.2568, 0.7591, 0.9072], ["O", 0.0317, 0.7257, 0.5651], ["La", 0.5497, 0.3546, 0.0952], ["La", 0.1396, 0.6096, 0.4448], ["O", 0.5127, 0.4708, 0.6427], ["O", 0.8555, 0.9332, 0.5574], ["O", 0.2986, 0.6638, 0.1616], ["N", 0.0778, 0.7619, 0.0785], ["La", 0.9879, 0.2178, 0.4765], ["La", 0.133, 0.087, 0.2775], ["O", 0.7839, 0.4428, 0.3043], ["O", 0.9642, 0.0658, 0.9142], ["La", 0.6463, 0.8842, 0.1413], ["O", 0.0237, 0.8667, 0.758], ["N", 0.9571, 0.0596, 0.3547], ["O", 0.5282, 0.9663, 0.4637], ["La", 0.4117, 0.616, 0.3248], ["O", 0.406, 0.4889, 0.9889], ["O", 0.0033, 0.5441, 0.319], ["La", 0.3818, 0.8747, 0.8116], ["O", 0.2425, 0.8719, 0.6472], ["O", 0.2166, 0.9656, 0.411], ["N", 0.5109, 0.7282, 0.769], ["O", 0.4117, 0.3399, 0.7881], ["La", 0.4854, 0.1922, 0.6751], ["La", 0.7747, 0.2199, 0.9272], ["N", 0.1373, 0.3705, 0.0764], ["O", 0.1518, 0.2901, 0.806], ["O", 0.6261, 0.6374, 0.9977], ["La", 0.1075, 0.9114, 0.9542], ["La", 0.7951, 0.1597, 0.2568], ["N", 0.6588, 0.3841, 0.9289], ["N", 0.086, 0.2753, 0.3219], ["La", 0.3388, 0.4151, 0.5825], ["La", 0.2207, 0.1194, 0.7177], ["La", 0.6953, 0.0743, 0.5254], ["O", 0.7558, 0.6329, 0.771], ["O", 0.713, 0.4718, 0.534], ["La", 0.1937, 0.8164, 0.2367], ["La", 0.3002, 0.3356, 0.9331], ["La", 0.86, 0.5363, 0.4487], ["O", 0.3157, 0.1596, 0.2472], ["La", 0.9006, 0.0226, 0.7431], ["La", 0.3498, 0.0578, 0.0602], ["La", 0.4339, 0.7044, 0.0422], ["O", 0.9359, 0.3945, 0.5735], ["N", 0.7798, 0.7603, 0.2314], ["La", 0.8087, 0.5037, 0.9136], ["O", 0.4093, 0.0359, 0.7138], ["La", 0.6867, 0.5928, 0.1796], ["La", 0.6041, 0.6269, 0.6144], ["La", 0.4925, 0.1154, 0.3345], ["La", 0.8723, 0.7575, 0.6714], ["La", 0.6263, 0.3666, 0.3969], ["La", 0.8717, 0.8923, 0.3655], ["La", 0.7777, 0.3343, 0.6554], ["O", 0.6065, 0.241, 0.2465], ["N", 0.2329, 0.0816, 0.9166], ["O", 0.0371, 0.7911, 0.3312], ["La", 0.1644, 0.7064, 0.7289], ["O", 0.0578, 0.5939, 0.8326], ["N", 0.5365, 0.755, 0.2119], ["La", 0.2386, 0.3444, 0.2525], ["N", 0.5468, 0.2168, 0.4878], ["N", 0.1898, 0.529, 0.6276], ["O", 0.2972, 0.4771, 0.394], ["O", 0.7242, 0.1567, 0.7003], ["La", 0.9568, 0.3842, 0.1904], ["O", 0.0479, 0.0903, 0.62], ["N", 0.8896, 0.333, 0.8324], ["O", 0.7776, 0.8845, 0.7776], ["O", 0.4938, 0.8889, 0.9869], ["La", 0.5128, 0.4966, 0.8364], ["O", 0.7629, 0.7018, 0.5125], ["O", 0.7891, 0.2278, 0.4665], ["La", 0.0568, 0.4377, 0.7239], ["O", 0.4223, 0.2346, 0.0463], ["O", 0.269, 0.7317, 0.405], ["N", 0.5019, 0.7132, 0.4684], ["N", 0.8648, 0.2373, 0.0971], ["O", 0.1996, 0.9743, 0.1274]]}, "run_times": ["r²SCAN and HSE06 on the channel's crystal in our DFT code (8 atoms): 8 s on 16 vCPUs (Intel Xeon).", "melt, quench and vibrations of the glass with PET-MAD, 6 runs (92 atoms): 809 to 1,671 s each on 4 vCPUs (AMD EPYC, Intel Xeon).", "r²SCAN relaxation of the glass in our DFT code, 6 runs (92 atoms): 412 to 1,314 s each on 16 vCPUs (AMD EPYC).", "levels of the glass in our DFT code, once with HSE06 and twice with dielectric-dependent PBE0, 6 runs (92 atoms): 327 to 481 s each on 16 vCPUs (AMD EPYC).", "melt and quench of the insulator on the channel with PET-MAD, 10 runs (266 atoms): 632 to 1,019 s each on 16 vCPUs (AMD EPYC, Intel Xeon).", "r²SCAN relaxation of the stack in our DFT code, 10 runs (362 atoms): 294 to 663 s each on 16 vCPUs (AMD EPYC, Intel Xeon)."]}